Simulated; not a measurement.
{"formula": "Sc3RuAg2", "space_group": "P4/mmm", "property": "plasma frequency and Fermi velocity", "method": {"name": "r²SCAN", "program": "The DFT code and BoltzTraP2 26.3.1", "known_error": "In our tests on 28 metals, its plasma frequencies missed the measured ones by 13% in the median and were mostly too high, most of all in the magnets Fe and FeSn, at 1.7 and 2.6 times the measured."}, "notes": ["BoltzTraP2 interpolated the bands from 424 irreducible k-points. The sums over the Fermi surface are at 300 K, without spin–orbit coupling. The plasma frequency is Drude's, unscreened. All electrons are taken to have one mean free path λ, which isn't calculated. Correlations that make electrons heavier are left out."], "values": {"plasma_frequency_eV": 4.74, "rms_fermi_velocity_1e5_m_per_s": 5.18, "resistivity_times_mean_free_path_1e-16_ohm_m2": 12.2, "lowest_plasma_frequency_eV": 4.53, "highest_plasma_frequency_eV": 5.12, "resistivity_times_mean_free_path_along_best_axis_1e-16_ohm_m2": 10.4, "resistivity_times_mean_free_path_along_worst_axis_1e-16_ohm_m2": 13.3}, "structure": {"cell": {"a": 3.277, "c": 10.424}, "sites": [["Sc", "1a", 0, 0, 0], ["Sc", "2g", 0, 0, 0.3541], ["Ru", "1d", 0.5, 0.5, 0.5], ["Ag", "2h", 0.5, 0.5, 0.1756]], "relaxed_in": "r²SCAN", "starting_structure": "a calculated one from the Alexandria database"}, "ground_state": {"method": "r²SCAN", "program": "dft", "energy_above_hull_meV_per_atom": 5, "magnetic_order": "none"}, "notes_on_the_results": {"notes": ["The plasma frequency is 4.53 eV in the ab plane and 5.12 along c, with a root mean square of 4.74. On their own k-mesh, these sums have 0.60 states per eV and atom at the Fermi level.", "The resistivity times λ is 13.3 × 10⁻¹⁶ Ω m² in the ab plane and 10.4 along c, with a harmonic mean of 12.2."]}, "run_times": {"this_property": ["r²SCAN single point with band energies, 2 runs (6 atoms, 392 k-points): 12 s (bands at 72 k-points) and 16 s (bands at 180 k-points) on 4 vCPUs (AMD EPYC).", "r²SCAN single point with band energies, 3 runs (6 atoms, 392 k-points): from 9 s to 12 s (both of those: bands at 320 k-points) on 16 vCPUs (AMD EPYC), summing to 32 s.", "BoltzTraP2, band interpolation and Boltzmann transport, 3 runs (6 atoms, 4 bands): from 6 s (72 irreducible k-points) to 7 s (180 irreducible k-points) on 4 vCPUs (AMD EPYC), summing to 19 s.", "Together these used 12 vCPU-minutes."]}}